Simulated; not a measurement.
{"formula": "SrAlB3O6F2", "space_group": "P2_1/c", "property": "orbital make-up of the electronic states", "method": {"name": "r²SCAN, with Löwdin's projections of the states", "program": "our DFT code", "known_error": "In our tests on 61 crystals, our DFT code and VASP agreed within 0.05 eV on a centre and 1 point on a share nine times in ten, but another choice of orbitals often changes a share by 10 to 60% of itself, and typically moves a centre by 0.1 eV, or by 0.3 for an early metal's d and 0.7 for a metal's p."}, "notes": ["Our DFT code projects the states on free atoms' orbitals, made orthogonal by Löwdin's method, and our own script averages over energy, so counts and shares are approximate.", "A shell's centre is the mean energy of the middle 80% of its filled states, over all its element's atoms, and its marks are the means around their 10% and 90% points. Its count includes its share of the bonds, so a formally empty shell has one too.", "What a shell has below the lowest energy that is counted, as in the 2s bands of N, O and F, is left out, so its count can be short.", "Energies are from the valence-band top, and states are counted down to −12 eV. A shell may have gaps between its marks, so its centre is a mean and needn't be a level. Weight in a distant band can pull a mark far out, and the centre too.", "The shares of the highest filled and the lowest empty state are means over any states that are degenerate with them. Those within 0.3 eV can differ, since a flatter band nearby can outweigh that state.", "The empty d shell of Sr is projected on for the shares, and not for the counts.", "The d shell of Sr is wide enough to take in part of the neighbours' states, so its weight in the filled states can be too high.", "The remaining notes are on the crystal's structure and ground state.", "The gap in r²SCAN is typically 20 to 30% too narrow, by our tests."], "caution": "Some of these results are doubtful; see the notes after them.", "structure": {"cell": {"a": 6.954, "b": 12.497, "c": 7.271, "beta": 110.5}, "sites": [["Sr", "4e", 0.1624, 0.1414, 0.1255], ["Al", "4e", 0.0515, 0.0967, 0.6237], ["B", "4e", 0.2877, 0.7431, 0.0155], ["B", "4e", 0.3605, 0.5675, 0.168], ["B", "4e", 0.4778, 0.0997, 0.8543], ["O", "4e", 0.1046, 0.7171, 0.8855], ["O", "4e", 0.1671, 0.5342, 0.0839], ["O", "4e", 0.2913, 0.1397, 0.8239], ["O", "4e", 0.3423, 0.6505, 0.5372], ["O", "4e", 0.4253, 0.6686, 0.1384], ["O", "4e", 0.4867, 0.0023, 0.2109], ["F", "4e", 0.0306, 0.5358, 0.6887], ["F", "4e", 0.1561, 0.1637, 0.4567]], "relaxed_in": "r²SCAN", "starting_structure": "a calculated one from the Open Quantum Materials Database"}, "values": {"filled_shells": {"Al 3p": {"electrons_per_atom": 0.6, "centre_eV": -3.92, "lower_mark_eV": -6.0, "upper_mark_eV": -1.7}, "B 2p": {"electrons_per_atom": 1.1, "centre_eV": -4.42, "lower_mark_eV": -7.4, "upper_mark_eV": -1.9}, "O 2p": {"electrons_per_atom": 5.0, "centre_eV": -2.65, "lower_mark_eV": -6.7, "upper_mark_eV": -0.3}, "F 2p": {"electrons_per_atom": 5.7, "centre_eV": -2.33, "lower_mark_eV": -3.7, "upper_mark_eV": -0.9}}, "shares_within_0.3_eV_of_the_valence_band_top_percent": {"O 2p": 85, "F 2p": 11, "Sr 4d": 1, "B 2p": 1, "the rest": 2}, "shares_within_0.3_eV_of_the_conduction_band_bottom_percent": {"B 2p": 5, "Sr 4d": 4, "O 2p": 2, "Al 3p": 1, "the rest": 88}, "shares_of_the_highest_filled_state_percent": {"O 2p": 89, "F 2p": 8, "Sr 4d": 1, "the rest": 2}, "shares_of_the_lowest_empty_state_percent": {"Sr 4d": 3, "B 2p": 3, "O 2p": 1, "the rest": 93}}, "ground_state": {"method": "r²SCAN", "program": "our DFT code", "energy_above_hull_meV_per_atom": 1, "magnetic_order": "none"}, "notes_on_the_results": {"notes": ["The rest of the states lies in shells that aren't named, such as most elements' outer s, or in no orbital, as between the atoms. At the conduction-band bottom it is so large that the named shells are a poor description. Most metals' empty p shells aren't projected on, so their neighbours' counts and shares take in part of that weight."]}, "run_times": {"this_property": ["Our DFT code, r²SCAN single point with density of states, 2 runs (52 atoms, 48 k-points, 360-point k-mesh for the density of states): 1.8 to 2.0 min each on 16 vCPUs (AMD EPYC).", "Of these, the runs added for the analysis of the shells (methods run: r²SCAN) used 29 vCPU-minutes.", "Of these, the runs added for the analysis of the band edges (methods run: r²SCAN) used 33 vCPU-minutes.", "A calculation may also rest on runs that weren't added for it."]}}